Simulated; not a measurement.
{"series": "Crystals in P6_3/mcm with 2 Al, 4+6 Zr and 6 X in the primitive cell: Hall coefficients", "what_changes": "the element X, and at times its site or the structure's type", "about": "These values are gathered from the members' own records, and the series may have further members that aren't given here. A pair of members is compared in the methods that have both. The methods disagree on it if two put it in opposite orders, each by more than any stated margin, and it's otherwise too close to tell if one is within that margin. Signs are counted likewise. A percentage is null where the mean size is within the margin. Agreement between methods doesn't show that they're right.", "quantities": [{"quantity": "the mean weak-field Hall coefficient at 295 K, for equal mean free paths, in 1e-10 m³/C", "methods_and_checks": ["Plane-wave PAW DFT, on perfect crystals at zero pressure, some of which may really be disordered, or stable only at another pressure or temperature. The main method is r²SCAN. Every method takes the main one's 0 K lattice. The transport is semiclassical, and the scattering isn't calculated: all states are assumed to have equal paths. The mean is a third of the Hall tensor's trace, and is negative for electrons. Our Hall coefficients missed their lab check, which was fixed beforehand for equal paths. In 15 nonmagnetic compounds at room temperature, two of them silicides and none an aluminide, the main method's differed from the measured ones by a median 59%, with one sign wrong, and 5 of 14 elements' signs were wrong too. For equal times the compounds' differed by 57%, with no sign wrong. With the phonons' own scattering they differed by 39%, with no sign wrong, in the 14 that gave a value. Most of the measurements are of films or were read off figures, and three doubtful ones were left out. Other studies of three of our worst misses, which we looked for only afterwards, differ from those used by up to tenfold and lie nearer to ours, so these figures may overstate our errors up to twofold."], "members": [{"member": "Zr5AlSn3 (P6_3/mcm)", "note": "In HSE06 the program warned of a possible lower state, with a gap or unpaired spins, though true metals can get that warning too. None was searched for. In r²SCAN its bands' parts of the mean Hall coefficient for equal paths nearly cancel, so unequal scattering could change even its sign. In r²SCAN its ρλ differs 3.1-fold between directions, so a polycrystal's Hall coefficient can lie far from this mean.", "r²SCAN": 0.595, "PBEsol": 2.67, "LAK": -0.215, "HSE06": -1.42, "r²SCAN with spin–orbit coupling": 1.25}, {"member": "Zr5AlSb3 (P6_3/mcm)", "note": "In HSE06 the program warned of a possible lower state, with a gap or unpaired spins, though true metals can get that warning too. None was searched for. The mean Hall coefficient's sign depends on the scattering: r²SCAN's for equal paths is the opposite of that for equal times, and so may be wrong. In r²SCAN its bands' parts of the mean Hall coefficient for equal paths nearly cancel, so unequal scattering could change even its sign.", "r²SCAN": 0.938, "PBEsol": 0.791, "LAK": 1.41, "HSE06": 1.54, "r²SCAN with spin–orbit coupling": -1.04}, {"member": "Zr5AlPb3 (P6_3/mcm)", "note": "In HSE06 the program warned of a possible lower state, with a gap or unpaired spins, though true metals can get that warning too. None was searched for. In r²SCAN its bands' parts of the mean Hall coefficient for equal paths nearly cancel, so unequal scattering could change even its sign. In r²SCAN its ρλ differs 3.2-fold between directions, so a polycrystal's Hall coefficient can lie far from this mean. In LAK, HSE06 and r²SCAN with spin–orbit coupling the Hall tensor's terms change sharply with energy, which our row of energies may not resolve, so at 295 K it may be 10% off or more.", "r²SCAN": 0.022, "PBEsol": 1.64, "LAK": -0.895, "HSE06": -1.98, "r²SCAN with spin–orbit coupling": 0.097}], "agreement": {"margin": 0.05, "all methods": {"on_each_member's_sign": {"agree": 0, "disagree": 3}, "on_each_pair's_order": {"agree": 1, "disagree": 2}}, "PBEsol against r²SCAN": {"on_each_member's_sign": {"agree": 2, "disagree": 0, "too_close_to_tell": 1}, "on_each_pair's_order": {"agree": 1, "disagree": 2}, "mean_difference": 1.18, "mean_absolute_difference_as_percent_of_the_mean_size": 246.9, "mean_absolute_difference_in_changes_between_members_as_percent_of_their_mean_size": 242.6}, "LAK against r²SCAN": {"on_each_member's_sign": {"agree": 1, "disagree": 1, "too_close_to_tell": 1}, "on_each_pair's_order": {"agree": 3, "disagree": 0}, "mean_difference": -0.418, "mean_absolute_difference_as_percent_of_the_mean_size": 141.4, "mean_absolute_difference_in_changes_between_members_as_percent_of_their_mean_size": 151.6}, "HSE06 against r²SCAN": {"on_each_member's_sign": {"agree": 1, "disagree": 1, "too_close_to_tell": 1}, "on_each_pair's_order": {"agree": 3, "disagree": 0}, "mean_difference": -1.14, "mean_absolute_difference_as_percent_of_the_mean_size": 297.0, "mean_absolute_difference_in_changes_between_members_as_percent_of_their_mean_size": 285.7}, "r²SCAN with spin–orbit coupling against r²SCAN": {"on_each_member's_sign": {"agree": 1, "disagree": 1, "too_close_to_tell": 1}, "on_each_pair's_order": {"agree": 1, "disagree": 2}, "mean_difference": -0.416, "mean_absolute_difference_as_percent_of_the_mean_size": 174.1, "mean_absolute_difference_in_changes_between_members_as_percent_of_their_mean_size": 287.4}}}, {"quantity": "the mean weak-field Hall coefficient at 295 K, for equal relaxation times, in 1e-10 m³/C", "methods_and_checks": ["Plane-wave PAW DFT, on perfect crystals at zero pressure, some of which may really be disordered, or stable only at another pressure or temperature. The main method is r²SCAN. Every method takes the main one's 0 K lattice. The transport is semiclassical, and the scattering isn't calculated: all states are assumed to have equal times. The mean is a third of the Hall tensor's trace, and is negative for electrons. Our Hall coefficients missed their lab check, which was fixed beforehand for equal paths. In 15 nonmagnetic compounds at room temperature, two of them silicides and none an aluminide, the main method's differed from the measured ones by a median 59%, with one sign wrong, and 5 of 14 elements' signs were wrong too. For equal times the compounds' differed by 57%, with no sign wrong. With the phonons' own scattering they differed by 39%, with no sign wrong, in the 14 that gave a value. Most of the measurements are of films or were read off figures, and three doubtful ones were left out. Other studies of three of our worst misses, which we looked for only afterwards, differ from those used by up to tenfold and lie nearer to ours, so these figures may overstate our errors up to twofold."], "members": [{"member": "Zr5AlSn3 (P6_3/mcm)", "note": "In HSE06 the program warned of a possible lower state, with a gap or unpaired spins, though true metals can get that warning too. None was searched for. In r²SCAN its bands' parts of the mean Hall coefficient for equal paths nearly cancel, so unequal scattering could change even its sign. In r²SCAN its ρλ differs 3.1-fold between directions, so a polycrystal's Hall coefficient can lie far from this mean.", "r²SCAN": 1.99, "PBEsol": 3.29, "LAK": 1.77, "HSE06": 0.548, "r²SCAN with spin–orbit coupling": 3.17}, {"member": "Zr5AlSb3 (P6_3/mcm)", "note": "In HSE06 the program warned of a possible lower state, with a gap or unpaired spins, though true metals can get that warning too. None was searched for. The mean Hall coefficient's sign depends on the scattering: r²SCAN's for equal paths is the opposite of that for equal times, and so may be wrong. In r²SCAN its bands' parts of the mean Hall coefficient for equal paths nearly cancel, so unequal scattering could change even its sign.", "r²SCAN": -3.01, "PBEsol": -4.66, "LAK": -1.35, "HSE06": -0.828, "r²SCAN with spin–orbit coupling": -4.95}, {"member": "Zr5AlPb3 (P6_3/mcm)", "note": "In HSE06 the program warned of a possible lower state, with a gap or unpaired spins, though true metals can get that warning too. None was searched for. In r²SCAN its bands' parts of the mean Hall coefficient for equal paths nearly cancel, so unequal scattering could change even its sign. In r²SCAN its ρλ differs 3.2-fold between directions, so a polycrystal's Hall coefficient can lie far from this mean. In LAK, HSE06 and r²SCAN with spin–orbit coupling the Hall tensor's terms change sharply with energy, which our row of energies may not resolve, so at 295 K it may be 10% off or more.", "r²SCAN": 0.688, "PBEsol": 1.96, "LAK": -0.028, "HSE06": -0.751, "r²SCAN with spin–orbit coupling": 1.49}], "agreement": {"margin": 0.05, "all methods": {"on_each_member's_sign": {"agree": 2, "disagree": 1}, "on_each_pair's_order": {"agree": 3, "disagree": 0}}, "PBEsol against r²SCAN": {"on_each_member's_sign": {"agree": 3, "disagree": 0}, "on_each_pair's_order": {"agree": 3, "disagree": 0}, "mean_difference": 0.307, "mean_absolute_difference_as_percent_of_the_mean_size": 74.2, "mean_absolute_difference_in_changes_between_members_as_percent_of_their_mean_size": 59.0}, "LAK against r²SCAN": {"on_each_member's_sign": {"agree": 2, "disagree": 0, "too_close_to_tell": 1}, "on_each_pair's_order": {"agree": 3, "disagree": 0}, "mean_difference": 0.241, "mean_absolute_difference_as_percent_of_the_mean_size": 45.6, "mean_absolute_difference_in_changes_between_members_as_percent_of_their_mean_size": 47.5}, "HSE06 against r²SCAN": {"on_each_member's_sign": {"agree": 2, "disagree": 1}, "on_each_pair's_order": {"agree": 3, "disagree": 0}, "mean_difference": -0.233, "mean_absolute_difference_as_percent_of_the_mean_size": 89.0, "mean_absolute_difference_in_changes_between_members_as_percent_of_their_mean_size": 72.5}, "r²SCAN with spin–orbit coupling against r²SCAN": {"on_each_member's_sign": {"agree": 3, "disagree": 0}, "on_each_pair's_order": {"agree": 3, "disagree": 0}, "mean_difference": 0.014, "mean_absolute_difference_as_percent_of_the_mean_size": 69.0, "mean_absolute_difference_in_changes_between_members_as_percent_of_their_mean_size": 62.4}}}, {"quantity": "the transverse magnetoresistance at 295 K, in 10 T and for a path of 10 nm, in %", "methods_and_checks": ["Plane-wave PAW DFT, on perfect crystals at zero pressure, some of which may really be disordered, or stable only at another pressure or temperature. The main method is r²SCAN. Every method takes the main one's 0 K lattice. The transport is semiclassical, and the scattering isn't calculated: all states are assumed to have equal paths. It's a mean over three axes at right angles, and has no lab check."], "members": [{"member": "Zr5AlSn3 (P6_3/mcm)", "note": "In HSE06 the program warned of a possible lower state, with a gap or unpaired spins, though true metals can get that warning too. None was searched for.", "r²SCAN": 4.5, "PBEsol": 4.8, "LAK": 4.5, "HSE06": 4.3, "r²SCAN with spin–orbit coupling": 4.7}, {"member": "Zr5AlSb3 (P6_3/mcm)", "note": "In HSE06 the program warned of a possible lower state, with a gap or unpaired spins, though true metals can get that warning too. None was searched for.", "r²SCAN": 5.6, "PBEsol": 5.5, "LAK": 5.9, "HSE06": 6.0, "r²SCAN with spin–orbit coupling": 4.7}, {"member": "Zr5AlPb3 (P6_3/mcm)", "note": "In HSE06 the program warned of a possible lower state, with a gap or unpaired spins, though true metals can get that warning too. None was searched for.", "r²SCAN": 4.5, "PBEsol": 4.8, "LAK": 4.2, "HSE06": 4.0, "r²SCAN with spin–orbit coupling": 4.0}], "agreement": {"margin": 0.01, "all methods": {"on_each_member's_sign": {"agree": 3, "disagree": 0}, "on_each_pair's_order": {"agree": 1, "disagree": 0, "too_close_to_tell": 2}}, "PBEsol against r²SCAN": {"on_each_member's_sign": {"agree": 3, "disagree": 0}, "on_each_pair's_order": {"agree": 2, "disagree": 0, "too_close_to_tell": 1}, "mean_difference": 0.167, "mean_absolute_difference_as_percent_of_the_mean_size": 4.8, "mean_absolute_difference_in_changes_between_members_as_percent_of_their_mean_size": 36.4}, "LAK against r²SCAN": {"on_each_member's_sign": {"agree": 3, "disagree": 0}, "on_each_pair's_order": {"agree": 2, "disagree": 0, "too_close_to_tell": 1}, "mean_difference": 0.0, "mean_absolute_difference_as_percent_of_the_mean_size": 4.1, "mean_absolute_difference_in_changes_between_members_as_percent_of_their_mean_size": 54.5}, "HSE06 against r²SCAN": {"on_each_member's_sign": {"agree": 3, "disagree": 0}, "on_each_pair's_order": {"agree": 2, "disagree": 0, "too_close_to_tell": 1}, "mean_difference": -0.1, "mean_absolute_difference_as_percent_of_the_mean_size": 7.5, "mean_absolute_difference_in_changes_between_members_as_percent_of_their_mean_size": 81.8}, "r²SCAN with spin–orbit coupling against r²SCAN": {"on_each_member's_sign": {"agree": 3, "disagree": 0}, "on_each_pair's_order": {"agree": 1, "disagree": 0, "too_close_to_tell": 2}, "mean_difference": -0.4, "mean_absolute_difference_as_percent_of_the_mean_size": 11.0, "mean_absolute_difference_in_changes_between_members_as_percent_of_their_mean_size": 100.0}}}]}